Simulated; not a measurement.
{"reaction": "Si(iPr)4 → Si(iPr)3 + iPr", "what": "Loss of iPr from tetraisopropylsilane as a radical, in the gas", "ligands": {"iPr": "isopropyl"}, "about": "Each species is calculated as one uncharged molecule in vacuum, in its lowest form found, whatever its form in a real solid, liquid or vapour. Molecules are chosen to fill series, and some have never been made.", "series": ["Loss of iPr from M(iPr)4 as a radical, in the gas", "Loss of X from SiX4 as a radical, in the gas", "Loss of iPr from Si(iPr)Z3 as a radical, in the gas"], "method": {"program": "The DFT code, in Gaussian basis sets, with all electrons and scalar relativity (X2C).", "structures": "Shapes, conformers and spins were searched with the learned potential OrbMol-v2. The lowest few of each spin were then relaxed in PBE0-D3(BJ), which also gave the harmonic vibrations. That used x2c-TZVPPall on C and H, and the energies' basis on other atoms.", "energies": "Single points on those structures, each with a search for lower electronic states, in x2c-TZVPPall (quadruple zeta from K on) with added diffuse functions, and with no counterpoise correction. Open shells are unrestricted, and so is a singlet where that lowers it. Each species has the spin that is lowest in ωB97M-V, which is the main method. ωB97M(2) is a double hybrid.", "CCSD(T)": "On restricted Hartree–Fock orbitals, in x2c-TZVPPall, plus MP2's change on going to x2c-QZVPPall with added diffuse functions. Hf to Hg instead have cc-pwCVTZ-PP and cc-pwCVQZ-PP, with core potentials. The valence is correlated, with any shells just under it, and the rest is frozen. It isn't extrapolated to a complete basis.", "thermal_terms": "An ideal gas at 1 bar, of rigid rotors with PBE0-D3(BJ)'s unscaled harmonic vibrations. The entropy of modes under about 100 cm⁻¹ is damped by Grimme's formula. Only one conformer counts, so entropies and free energies of floppy molecules are rough. All the methods share these terms, and the spin–orbit shift.", "charges_and_bond_orders": "Intrinsic charges and spin populations come from the DFT code's own form of intrinsic atomic orbitals, and bond orders are Wiberg–Mayer indices in similar orbitals.", "spin_orbit_coupling": "Only degenerate radicals' first-order lowering is counted, from their PBE0 orbitals, or for a free atom from the DFT code's built-in PBE atom."}, "check_against_measurements": "On 36 measured main-group bond enthalpies (nearly all to H, halogens or alkyls, and none of them to Ga or In), ωB97M-V is off by a mean of 10 kJ/mol (3.1%), and passes the marks that were set beforehand. Its changes between like molecules are 18% off, and 40 of the 40 clear ones have the right sign. The other methods' mean errors are PBE0-D3(BJ) 4.7% on 39, r²SCAN-D4 5.4% on 39, ωB97M(2) 3.3%, CCSD(T) 3.3% on 38. Cases that the two ωB97M functionals were probably fitted to don't count for those.", "check_of_the_search": "Of 139 random reactions that were searched again, with 2.5 times the effort and other random starts, 0 of 263 species and 2 of 32 saddles came out over 4 kJ/mol lower. The largest fall in a barrier was 41 kJ/mol (13%). The reaction enthalpies moved by a mean of 0.1 kJ/mol (0.04%). That leaves out 1 whose repeat hadn't ended.", "products_less_reactants": {"enthalpy_at_298_K_kJ_per_mol": {"ωB97M-V": 352.3, "PBE0-D3(BJ)": 322.1, "r²SCAN-D4": 303.0, "ωB97M(2)": 349.5, "CCSD(T)": 344.6}, "agreement": "The 5 values agree on its sign. They span 49 kJ/mol, or 14% of ωB97M-V's.", "its_parts_kJ_per_mol": {"ωB97M-V electronic energy": 367.5, "spin–orbit shift": 0.0, "PBE0-D3(BJ) zero-point energy": -19.6, "heating to 298 K": 4.3}, "PBE0-D3(BJ)_entropy_at_298_K_J_per_mol_K": 228, "ωB97M-V_Gibbs_energy_at_1_bar_kJ_per_mol": {"298 K": 284, "500 K": 238, "700 K": 193}, "D3(BJ)_dispersion's_part_of_PBE0's_value_kJ_per_mol": 28.2}, "the_broken_bond_in_PBE0-D3(BJ)": {"ligand": "iPr", "distances_Å": {"Si–C": 1.904}, "bond_order": 0.86, "relaxed_force_constant_N_per_m": 251, "ligand's_intrinsic_charge_e": -0.27, "ligand's_Bader_charge_e": -0.69, "electronic_energy_to_part_the_unrelaxed_fragments_kJ_per_mol": 385, "their_relaxation_afterwards_kJ_per_mol": {"the rest": -5, "the ligand": -43}}, "ceilings_on_the_rate": {"method": "A rough ceiling, as no path was searched: the equilibrium constant, times the rate at which the two products would rejoin if every collision of hard spheres 5 Å across did so, and at most kT/h. A barrier to rejoining, a change of spin or the need to line up makes the real rate lower, perhaps by powers of ten. It's the forward rate alone, in the high-pressure limit, so a small molecule at a reactor's pressure can be far slower, and a surface far faster. The rates aren't checked against measurements, and an error of 10 kJ/mol changes one 8-fold at 300 °C. The methods share their entropies, whose error can be tenfold too, and isn't in the spread.", "200 °C": {"log10_of_the_rate_per_s": {"ωB97M-V": -17.1, "PBE0-D3(BJ)": -13.8, "r²SCAN-D4": -11.7, "ωB97M(2)": -16.8, "CCSD(T)": -16.3}, "spread_across_methods_in_powers_of_ten": 5.4, "in_ωB97M-V": {"set_by": "the products' parting", "ΔH_kJ_per_mol": 352, "log10_of_the_prefactor_of_exp(−ΔH/RT)_per_s": 21.7}}, "300 °C": {"log10_of_the_rate_per_s": {"ωB97M-V": -10.4, "PBE0-D3(BJ)": -7.7, "r²SCAN-D4": -5.9, "ωB97M(2)": -10.1, "CCSD(T)": -9.7}, "spread_across_methods_in_powers_of_ten": 4.5, "in_ωB97M-V": {"set_by": "the products' parting", "ΔH_kJ_per_mol": 351, "log10_of_the_prefactor_of_exp(−ΔH/RT)_per_s": 21.6}}, "400 °C": {"log10_of_the_rate_per_s": {"ωB97M-V": -5.7, "PBE0-D3(BJ)": -3.3, "r²SCAN-D4": -1.9, "ωB97M(2)": -5.5, "CCSD(T)": -5.1}, "spread_across_methods_in_powers_of_ten": 3.8, "in_ωB97M-V": {"set_by": "the products' parting", "ΔH_kJ_per_mol": 350, "log10_of_the_prefactor_of_exp(−ΔH/RT)_per_s": 21.5}}}, "species": [{"species": "Si(iPr)4", "name": "tetraisopropylsilane", "formula": "C12H28Si", "spin": "singlet", "starts_relaxed": {"by the learned potential": 36, "by DFT, until clearly higher": 2}, "in_PBE0-D3(BJ)": {"bonds_to_the_centre": [{"ligand": "iPr", "count": 4, "distances_Å": {"Si–C": 1.904}, "bond_order": 0.86, "relaxed_force_constant_N_per_m": 251, "ligand's_intrinsic_charge_e": -0.27}], "angles_degrees": {"C–Si–C": [107, 114]}, "centre's_charge_e": {"intrinsic": 1.06, "Bader": 2.77}, "dipole_moment_D": 0.0, "highest_filled_level_eV": -7.25, "orbital_gap_eV": 7.01, "zero_point_energy_kJ_per_mol": 989.5, "entropy_at_298_K_J_per_mol_K": 564, "strongest_harmonic_infrared_bands_[cm⁻¹,km/mol]": [[683, 124], [3030, 366], [3094, 256], [3111, 74], [3124, 118]], "atoms_Å": "Si 0.000 0.000 0.000; C 2.461 1.534 0.141; C 1.760 0.285 0.667; C 1.829 0.232 2.192; H 1.950 2.448 0.450; H 2.523 1.545 -0.948; H 3.485 1.592 0.526; H 2.320 -0.579 0.286; H 1.345 -0.657 2.602; H 2.868 0.230 2.537; H 1.345 1.104 2.638; C 0.589 -2.834 0.230; C -0.492 -1.781 0.460; C -1.809 -2.214 -0.180; H 0.248 -3.816 0.573; H 1.510 -2.604 0.767; H 0.841 -2.934 -0.828; H -0.658 -1.728 1.544; H -1.696 -2.352 -1.258; H -2.149 -3.169 0.232; H -2.608 -1.486 -0.025; C -1.314 0.472 -2.546; C 0.049 0.341 -1.872; C 0.929 -0.650 -2.630; H -1.197 0.725 -3.605; H -1.883 -0.458 -2.499; H -1.925 1.254 -2.091; H 0.534 1.324 -1.940; H 1.918 -0.761 -2.180; H 0.470 -1.641 -2.660; H 1.073 -0.333 -3.668; C -1.736 0.827 2.175; C -1.318 1.155 0.745; C -0.948 2.631 0.619; H -2.535 1.498 2.506; H -2.109 -0.194 2.273; H -0.908 0.941 2.878; H -2.196 0.984 0.109; H -1.791 3.271 0.900; H -0.653 2.903 -0.397; H -0.118 2.887 1.281"}}, {"species": "Si(iPr)3", "name": "triisopropylsilicon", "formula": "C9H21Si", "spin": "doublet", "⟨S²⟩_in_ωB97M-V": 0.751, "starts_relaxed": {"by the learned potential": 32, "by DFT, until clearly higher": 2}, "in_PBE0-D3(BJ)": {"bonds_to_the_centre": [{"ligand": "iPr", "count": 3, "distances_Å": {"Si–C": 1.905}, "bond_order": 0.89, "relaxed_force_constant_N_per_m": 242, "ligand's_intrinsic_charge_e": -0.25}], "angles_degrees": {"C–Si–C": [111, 112]}, "centre's_charge_e": {"intrinsic": 0.75, "Bader": 2.04}, "centre's_intrinsic_spin_population": 0.9, "dipole_moment_D": 0.77, "highest_filled_level_eV": -5.13, "orbital_gap_eV": 3.56, "zero_point_energy_kJ_per_mol": 738.9, "entropy_at_298_K_J_per_mol_K": 505, "strongest_harmonic_infrared_bands_[cm⁻¹,km/mol]": [[664, 43], [3027, 221], [3030, 59], [3093, 175], [3115, 109]], "atoms_Å": "Si 0.000 0.000 0.000; C -0.033 -2.017 2.021; C -0.752 -0.745 1.583; C -2.256 -0.987 1.451; H -0.448 -2.397 2.960; H -0.141 -2.812 1.279; H 1.036 -1.850 2.170; H -0.597 0.014 2.359; H -2.467 -1.755 0.702; H -2.679 -1.337 2.398; H -2.799 -0.084 1.161; C -1.452 -1.058 -2.237; C -0.143 -1.219 -1.463; C 1.055 -1.169 -2.409; H -2.330 -1.140 -1.595; H -1.537 -1.825 -3.014; H -1.501 -0.087 -2.736; H -0.151 -2.209 -0.990; H 0.959 -1.922 -3.199; H 1.994 -1.349 -1.884; H 1.137 -0.196 -2.898; C -0.867 2.583 0.839; C -0.799 1.683 -0.391; C -0.104 2.397 -1.547; H -1.338 3.540 0.594; H 0.134 2.802 1.223; H -1.440 2.132 1.651; H -1.828 1.454 -0.703; H 0.935 2.627 -1.297; H -0.604 3.343 -1.778; H -0.095 1.798 -2.459"}}, {"species": "iPr", "name": "isopropyl radical", "formula": "C3H7", "smiles": "C[CH]C", "spin": "doublet", "⟨S²⟩_in_ωB97M-V": 0.754}], "run_times": ["search over shapes, conformers and spins, with the learned potential OrbMol-v2, 3 runs (10 to 41 atoms): 12 to 193 s each on 4 vCPUs (AMD EPYC, Intel Xeon).", "PBE0-D3(BJ) relaxations and vibrations, in the DFT code, 2 runs (31 to 41 atoms): 197 to 260 s each on 16 vCPUs (AMD EPYC).", "single points in four functionals, with PBE0's charges and bond orders, in the DFT code, 2 runs (31 to 41 atoms): 102 to 232 s each on 16 vCPUs (AMD EPYC).", "PBE0-D3(BJ) relaxations and vibrations, in the DFT code (10 atoms): 15 s on 4 vCPUs (AMD EPYC).", "single points in four functionals, with PBE0's charges and bond orders, in the DFT code (10 atoms): 28 s on 4 vCPUs (AMD EPYC).", "CCSD(T) in a triple-zeta basis, and MP2 in a quadruple-zeta one, in the DFT code, 2 runs (31 to 41 atoms): 82 to 85 s each on one H200.", "CCSD(T) in a triple-zeta basis, and MP2 in a quadruple-zeta one, in the DFT code (10 atoms): 24 s on 8 vCPUs (AMD EPYC).", "PBE0-D3(BJ) single points of the two unrelaxed fragments, in the DFT code (31 atoms): 7 s on 16 vCPUs (AMD EPYC)."]}